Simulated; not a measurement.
{"formula": "Fe3Co", "space_group": "P4/mmm", "property": "surface energy and work function", "of": {"face": "(1 1 0)", "terminations": ["FeCo, with 2 Fe at 1.42 Å beneath it as cut", "2 Fe, with FeCo at 1.42 Å beneath it as cut"]}, "method": {"name": "r²SCAN on a slab", "program": "dft", "known_error": "In our r²SCAN tests on four faces of Fe and Ni, work functions were 0.25 to 1.0 eV too low, and Fe's mean surface energy matched measurement; other magnets' are untested."}, "notes": ["The slab was started in the crystal's magnetic order, and no other was tried at the face.", "The surface stress is rough: in our test on one face of a metal, it went from 0.8 to 1.9 N/m with the mesh and the thickness.", "The moments are sizes, for each element's outermost atoms, however deep those lie. Each is within a sphere whose radius is about 0.4 of its atom's shortest bond, so a change in that bond at the face changes the value by that alone.", "The cut breaks 37.2 Fe–Co (2.46 to 2.84 Å) and 37.2 Fe–Fe (2.46 to 2.84 Å) bonds per nm², for the two new faces together.", "The slab's two sides differ, so its energy and stress are their means, and any pair of numbers is in the order of the terminations.", "The slab is bare and stoichiometric. A learned potential (PET-OMat) chose its cut and starting positions, from which r²SCAN relaxed it, with its middle held. A reconstruction may have been missed, and no other thickness was tried.", "The remaining notes are on the crystal's structure and ground state.", "r²SCAN puts the magnetic metals Cr, Fe and Co too low in energy beside many of their compounds, so one that has been made can seem unstable, most of all where that element is among its competing phases.", "r²SCAN can give a metal moments that are too large, or that the real one lacks, and can choose the wrong order."], "structure": {"cell": {"a": 4.022, "c": 2.834}, "sites": [["Fe", "1a", 0, 0, 0], ["Fe", "2e", 0, 0.5, 0.5], ["Co", "1c", 0.5, 0.5, 0]], "relaxed_in": "r²SCAN", "starting_structure": "a calculated one from the Materials Project", "slab": {"atoms": 16, "thickness_A": 11.4, "surface_cell": {"a": 2.83, "b": 5.69, "gamma": 90.0}}}, "values": {"mean_surface_energy_J_per_m2": 2.79, "work_function_eV": [3.74, 3.72], "mean_tensile_surface_stress_averaged_over_directions_N_per_m": 1.9, "outer_atoms_move_out_from_slab_middle_A": [{"Co": -0.09, "Fe": 0.01}, {"Fe": -0.04}], "moment_within_spheres_of_topmost_atoms_μB": [{"Co": 2.02, "Fe": 3.16}, {"Co": 1.93, "Fe": 3.19}], "their_moment_within_spheres_in_the_crystal_μB": [{"Co": 1.92, "Fe": 2.69}, {"Co": 1.92, "Fe": 2.87}]}, "ground_state": {"method": "r²SCAN", "program": "dft", "energy_above_hull_meV_per_atom": 5, "magnetic_order": "ferromagnetic"}, "notes_on_the_results": {"notes": ["Another cut of this face gives 2.83 J/m²."]}, "run_times": {"this_property": ["The learned potential PET-OMat, first guess at the structure, which DFT may not use (4 atoms): 7 s on 4 vCPUs (Intel Xeon).", "The learned potential PET-OMat, screening and relaxations of candidate slabs, 3 runs (at most 96 atoms): from 22 s (1 face) to 82 s (13 faces) on 16 vCPUs, summing to 2.2 min.", "r²SCAN relaxation in a fixed cell (12 atoms, 117 k-points, spin-polarised, cell with vacuum, 5 steps): 1.7 min on 4 vCPUs (Intel Xeon Platinum 8259CL).", "r²SCAN relaxation in a fixed cell, 3 runs (spin-polarised, cell with vacuum): from 25 s (16 atoms, 81 k-points, 4 steps) to 2.6 min (32 atoms, 52 k-points, 5 steps) on 16 vCPUs (AMD EPYC), summing to 3.9 min.", "r²SCAN single point, 4 runs (spin-polarised): from 25 s (4 atoms, 4,508 k-points) to 2.0 min (12 atoms, 280 k-points, cell with vacuum) on 4 vCPUs, summing to 4.0 min.", "r²SCAN single point, 4 runs (spin-polarised): from 42 s (16 atoms, 196 k-points, cell with vacuum) to 3.0 min (32 atoms, 100 k-points, cell with vacuum) on 16 vCPUs (AMD EPYC), summing to 5.5 min.", "Together these used 3.5 vCPU-hours.", "These runs were for 4 cuts of its faces together."]}}